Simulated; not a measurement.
{"material": "amorphous SiO₂/largely crystalline HfO₂ with an oxide layer of 50% Tm and 50% Zr", "family": "dipole layers between amorphous silica and largely crystalline hafnia", "design": {"dopant": "Tm", "codopant": "Zr", "share": 50}, "added_cations_1e14_per_cm2": {"Tm": 3.63, "Zr": 3.63}, "method": "Learned potentials made this structure. NEP89 quenched the two films, and PET-MAD relaxed them, and then, with every mass set to 25 u, melted the middle of the stack at 5000 K, held it at 3200 K for 4.5 ps, cooled it to 1400 K in 9 ps and then to 100 K, and relaxed it. r²SCAN in our DFT code at 500 eV (PAW, Γ point, dipole correction) then relaxed it for up to 12 steps, towards 0.12 eV/Å. Atoms tagged 0 stayed where the potentials put them, and those tagged 2 moved as one body. The undoped stacks' and crystalline oxides' values were calculated beforehand in our DFT code, with the same PAW files. A threshold shift is the vacuum step of a blank, which is the same stack with a layer of HfO₂, less this stack's. The learned potential is poor for open 4f shells, so it melted Lu in place of Tm, and only the DFT relaxation tells the two apart. There Tm is trivalent, with its 4f electrons held in the core, so their levels are left out of the gap.", "check_against_measurements": "This method missed its check: for six elements, differences between mean shifts were 0.32 V off, where 0.25 was allowed and predicting no change gives 0.44. That supports a large change's direction, and not its size. The other quantities are unchecked. No measured shift was compared for Tm. No measured shift was compared for Zr.", "limits": "There is no silicon channel, gate metal or fixed charge, and the layer was put at the interface by hand. The potentials have no explicit long-range electrostatics. PET-MAD's energies favour large dipoles more than r²SCAN's do, so it probably exaggerates differences between layers. The slab's free faces can set its gap. The melt's height is fixed by an assumed volume for each oxide, which the added thickness mostly repeats.", "note": "This is one small glass. Its step scatters from glass to glass by 0.6 to 1.2 V, depending on the layer, so only the mean of many is a prediction. A state's shares are as our DFT code divides it among the atoms, and another division would give other shares.", "caution": "Some of these results are doubtful; see the notes after them.", "zero_of_the_shifts": "The blank only adds HfO₂ to HfO₂, which should shift nothing, yet its vacuum step lies 0.26 ± 0.05 V from that of the stack with no layer, for an unknown cause. So the zero of these shifts is unsure by about that much, and those from the blank were mostly more negative than the measured ones. This layer's mean shift is negative from the blank and positive from the stack with no layer, so the calculation doesn't show which way it moves a threshold.", "threshold_shift_of_all_cells_V": {"mean": -0.135, "standard_error": 0.071, "cells": 128, "mean_from_the_stack_with_no_layer": 0.13}, "r2SCAN": {"vacuum_step_hafnia_less_silica_eV": 0.553, "slab_gap_eV": 3.297, "highest_filled_state_shares": {"O": 0.95, "Si": 0.0, "Hf": 0.05, "Tm": 0.0, "Zr": 0.0}, "lowest_empty_state_shares": {"O": 0.62, "Si": 0.33, "Hf": 0.01, "Tm": 0.01, "Zr": 0.03}, "threshold_shift_V": -1.437, "largest_force_left_eV_per_angstrom": 0.075, "dopants": {"Tm": {"effective_coordination_number": 5.54, "oxygen_bond_angstrom": 2.226, "share_of_its_oxygens_on_Si": 0.56, "share_of_its_oxygens_on_Hf": 0.44}, "Zr": {"effective_coordination_number": 5.29, "oxygen_bond_angstrom": 2.093, "share_of_its_oxygens_on_Si": 0.14, "share_of_its_oxygens_on_Hf": 0.86}}, "Si_O_Si_bridges": 41, "oxygens_on_one_Si": 13, "O_O_bonds": 0}, "structure_from_the_learned_potentials": {"cell_angstrom": [10.5, 10.5, 29.0], "elements": "O Si O O O O Si O O O Si O O Si O O Si Si Si O O Si O O O Si Si O Si O O O Si O O Si Si O O Si O Si O Si O O O O Si Si O O Si O O Si O O Si O O O O O O O Si O O O Si O O O Hf O O O O O Hf O O Hf O O Hf O O O Hf O O O Hf O O O Hf O Hf O O O O O O O O O O O Hf O O Hf Hf Hf O O Hf O O Hf Hf Hf Hf Hf Hf Hf O O O Hf Hf Hf O O O O O O Hf O O Tm Zr Zr O O Tm O O O O Tm Zr O O O O O Zr O Tm O", "tags": "0100100010110011011101001011001101001001100010000001001000010111011011111122122211121122122121122121112221121222221121222221212221111111211112121111111111111111111111", "positions_angstrom": [[7.891, 5.193, 6.418], [9.308, 1.828, 10.488], [6.822, 0.282, 8.148], [1.609, 0.13, 8.098], [3.843, 2.866, 9.802], [0.536, 1.276, 5.977], [8.693, 3.921, 7.082], [8.406, 7.182, 8.119], [7.496, 2.838, 19.258], [0.491, 7.145, 8.012], [8.836, 4.619, 10.195], [7.807, 1.819, 9.934], [2.058, 3.404, 5.468], [9.74, 7.282, 9.058], [9.227, 7.134, 12.814], [6.944, 9.197, 10.262], [4.563, 2.6, 8.357], [7.312, 3.841, 18.03], [1.26, 5.595, 10.793], [5.974, 6.471, 12.489], [5.439, 8.671, 7.851], [10.306, 7.911, 11.94], [3.94, 5.146, 5.329], [1.858, 6.798, 5.739], [2.287, 5.782, 9.616], [4.308, 0.776, 6.028], [5.928, 5.412, 11.311], [0.316, 9.172, 12.824], [6.03, 9.64, 9.002], [7.02, 7.79, 5.945], [4.952, 8.996, 12.042], [1.731, 1.684, 10.422], [7.302, 1.797, 8.414], [9.844, 8.244, 10.343], [4.41, 7.724, 5.584], [0.564, 7.515, 6.415], [6.408, 9.732, 11.746], [9.622, 7.086, 5.787], [4.414, 2.258, 5.279], [2.759, 2.863, 11.004], [9.631, 0.815, 11.652], [1.221, 1.483, 8.901], [6.127, 2.892, 8.454], [3.434, 6.524, 6.065], [2.552, 9.796, 11.746], [3.928, 3.719, 7.402], [5.436, 10.142, 5.671], [4.317, 1.161, 7.62], [8.194, 6.815, 6.539], [3.628, 3.622, 5.813], [8.135, 2.38, 7.13], [1.129, 6.859, 11.793], [0.884, 2.815, 6.397], [3.536, 6.479, 7.675], [10.121, 1.465, 9.131], [1.424, 10.497, 6.476], [8.848, 4.271, 8.643], [2.868, 0.084, 5.74], [5.616, 8.594, 6.234], [10.127, 5.762, 10.074], [0.703, 9.109, 6.158], [7.496, 5.281, 10.686], [1.712, 4.132, 11.325], [4.69, 10.212, 9.836], [10.112, 3.799, 6.309], [4.678, 2.611, 15.361], [3.684, 6.54, 9.291], [1.507, 2.741, 7.914], [4.987, 5.859, 9.981], [7.334, 9.149, 12.913], [3.79, 9.289, 10.886], [3.473, 7.992, 9.967], [3.103, 4.771, 15.968], [7.0, 0.335, 20.12], [10.402, 0.297, 22.191], [8.654, 9.681, 21.904], [10.083, 7.98, 19.299], [6.902, 9.359, 23.716], [8.653, 6.957, 21.712], [8.649, 1.707, 21.705], [8.737, 1.32, 19.567], [4.345, 6.796, 17.504], [4.873, 8.795, 19.399], [5.151, 8.211, 23.293], [10.456, 5.546, 19.977], [4.322, 1.38, 17.556], [1.65, 8.213, 23.297], [1.65, 4.434, 21.907], [3.125, 2.238, 12.425], [5.151, 9.682, 21.902], [8.65, 2.958, 23.291], [3.382, 6.057, 20.015], [8.652, 4.432, 21.905], [10.35, 2.713, 19.343], [5.15, 6.886, 19.354], [3.402, 1.666, 23.66], [3.406, 6.917, 23.669], [7.571, 2.874, 16.704], [6.901, 5.546, 22.196], [3.683, 7.492, 14.466], [8.575, 6.588, 19.492], [0.939, 7.106, 14.803], [5.149, 4.434, 21.906], [6.898, 6.918, 23.664], [6.9, 1.666, 23.659], [8.947, 5.071, 14.77], [1.568, 0.634, 17.653], [5.147, 6.958, 21.709], [9.748, 8.418, 16.501], [5.149, 1.707, 21.705], [10.398, 1.665, 23.664], [1.65, 9.682, 21.904], [3.401, 0.297, 22.19], [1.648, 6.96, 21.714], [5.726, 4.267, 17.869], [7.825, 9.067, 16.938], [8.652, 8.21, 23.295], [9.001, 3.166, 15.201], [3.4, 9.359, 23.717], [1.648, 1.71, 21.707], [5.15, 2.958, 23.291], [10.403, 9.357, 23.72], [10.398, 6.915, 23.673], [1.555, 6.986, 19.619], [10.4, 5.548, 22.199], [1.665, 1.592, 19.473], [1.649, 2.96, 23.293], [6.903, 0.295, 22.189], [3.4, 5.548, 22.198], [3.049, 0.192, 16.197], [2.049, 0.173, 14.456], [3.357, 0.653, 20.058], [6.793, 5.831, 20.105], [4.027, 3.502, 17.101], [0.39, 4.262, 18.196], [5.195, 0.163, 19.273], [6.9, 4.106, 23.718], [0.093, 0.302, 20.019], [1.384, 6.081, 17.754], [7.167, 2.261, 14.241], [2.01, 8.69, 18.884], [10.4, 4.106, 23.721], [2.822, 6.664, 16.341], [3.399, 4.106, 23.72], [6.33, 10.369, 17.586], [8.256, 0.608, 13.453], [0.327, 9.406, 18.028], [9.326, 6.965, 14.833], [8.996, 10.483, 18.027], [7.443, 7.678, 15.372], [5.245, 2.436, 13.144], [7.334, 7.719, 18.394], [9.49, 3.395, 11.011], [2.292, 3.316, 18.401], [9.985, 1.837, 14.051], [5.802, 7.877, 13.955], [2.048, 8.576, 14.084], [2.304, 8.853, 16.223], [8.537, 4.98, 18.112], [6.338, 0.815, 12.082], [4.797, 10.342, 15.233], [7.702, 10.481, 15.414], [6.147, 1.181, 16.017], [5.449, 3.986, 11.848], [1.138, 0.855, 12.667], [10.416, 3.452, 16.526]]}, "structure_after_r2SCAN": {"cell_angstrom": [10.5, 10.5, 29.0], "elements": "O Si O O O O Si O O O Si O O Si O O Si Si Si O O Si O O O Si Si O Si O O O Si O O Si Si O O Si O Si O Si O O O O Si Si O O Si O O Si O O Si O O O O O O O Si O O O Si O O O Hf O O O O O Hf O O Hf O O Hf O O O Hf O O O Hf O O O Hf O Hf O O O O O O O O O O O Hf O O Hf Hf Hf O O Hf O O Hf Hf Hf Hf Hf Hf Hf O O O Hf Hf Hf O O O O O O Hf O O Tm Zr Zr O O Tm O O O O Tm Zr O O O O O Zr O Tm O", "tags": "0100100010110011011101001011001101001001100010000001001000010111011011111122122211121122122121122121112221121222221121222221212221111111211112121111111111111111111111", "positions_angstrom": [[7.891, 5.193, 6.418], [9.353, 1.771, 10.462], [6.822, 0.282, 8.148], [1.609, 0.13, 8.098], [3.855, 2.826, 9.794], [0.536, 1.276, 5.977], [8.693, 3.921, 7.082], [8.406, 7.182, 8.119], [7.913, 2.183, 19.128], [0.491, 7.145, 8.012], [8.926, 4.574, 10.202], [7.838, 1.806, 9.925], [2.058, 3.404, 5.468], [9.74, 7.282, 9.058], [9.398, 6.749, 12.684], [6.974, 9.001, 10.134], [4.563, 2.6, 8.357], [7.703, 3.218, 17.932], [1.354, 5.499, 10.773], [5.947, 6.276, 12.418], [5.439, 8.671, 7.851], [10.367, 7.746, 11.92], [3.94, 5.146, 5.329], [1.858, 6.798, 5.739], [2.364, 5.625, 9.574], [4.308, 0.776, 6.028], [6.019, 5.224, 11.25], [0.288, 8.99, 12.86], [6.03, 9.64, 9.002], [7.02, 7.79, 5.945], [5.048, 8.815, 12.01], [1.758, 1.633, 10.418], [7.302, 1.797, 8.414], [9.854, 8.186, 10.365], [4.41, 7.724, 5.584], [0.564, 7.515, 6.415], [6.544, 9.418, 11.675], [9.622, 7.086, 5.787], [4.414, 2.258, 5.279], [2.821, 2.769, 11.032], [9.788, 0.693, 11.519], [1.221, 1.483, 8.901], [6.127, 2.892, 8.454], [3.434, 6.524, 6.065], [2.593, 9.521, 11.675], [3.928, 3.719, 7.402], [5.436, 10.142, 5.671], [4.317, 1.161, 7.62], [8.194, 6.815, 6.539], [3.628, 3.622, 5.813], [8.135, 2.38, 7.13], [1.29, 6.837, 11.691], [0.884, 2.815, 6.397], [3.536, 6.479, 7.675], [10.123, 1.485, 9.06], [1.424, 10.497, 6.476], [8.848, 4.271, 8.643], [2.868, 0.084, 5.74], [5.616, 8.594, 6.234], [10.224, 5.691, 10.064], [0.703, 9.109, 6.158], [7.592, 5.257, 10.663], [1.818, 4.065, 11.386], [4.705, 10.151, 9.86], [10.112, 3.799, 6.309], [5.0, 1.964, 15.186], [3.771, 6.372, 9.271], [1.507, 2.741, 7.914], [5.056, 5.619, 9.906], [7.514, 8.739, 12.735], [3.89, 9.112, 10.87], [3.64, 7.819, 9.949], [3.581, 4.193, 15.762], [7.512, -0.409, 19.879], [10.899, -0.469, 21.94], [9.151, 8.915, 21.653], [10.578, 7.304, 19.091], [7.399, 8.593, 23.465], [9.15, 6.191, 21.461], [9.147, 0.942, 21.454], [9.2, 0.666, 19.346], [4.805, 6.26, 17.194], [5.365, 8.085, 19.165], [5.648, 7.446, 23.042], [10.935, 4.851, 19.735], [4.754, 0.773, 17.349], [2.148, 7.447, 23.046], [2.148, 3.669, 21.656], [3.29, 2.053, 12.376], [5.648, 8.916, 21.651], [9.148, 2.193, 23.04], [3.876, 5.342, 19.718], [9.149, 3.666, 21.654], [10.812, 2.033, 19.123], [5.646, 6.173, 19.08], [3.9, 0.9, 23.41], [3.903, 6.152, 23.418], [7.907, 2.236, 16.598], [7.398, 4.78, 21.945], [3.862, 7.007, 14.258], [9.057, 5.922, 19.283], [1.149, 6.59, 14.514], [5.646, 3.668, 21.654], [7.395, 6.152, 23.413], [7.398, 0.901, 23.408], [9.218, 4.519, 14.578], [1.992, -0.003, 17.467], [5.645, 6.193, 21.458], [10.098, 7.736, 16.346], [5.646, 0.942, 21.454], [10.895, 0.899, 23.413], [2.148, 8.917, 21.653], [3.898, -0.469, 21.939], [2.145, 6.195, 21.464], [6.125, 3.704, 17.747], [8.222, 8.477, 16.811], [9.15, 7.445, 23.044], [9.298, 2.651, 15.108], [3.897, 8.593, 23.466], [2.145, 0.944, 21.456], [5.647, 2.193, 23.04], [10.9, 8.592, 23.469], [10.896, 6.15, 23.422], [2.045, 6.31, 19.385], [10.898, 4.783, 21.948], [2.124, 0.915, 19.288], [2.147, 2.195, 23.042], [7.4, -0.47, 21.938], [3.897, 4.783, 21.946], [3.418, -0.401, 16.028], [2.412, -0.285, 14.329], [3.804, -0.079, 19.814], [7.286, 5.104, 19.855], [4.427, 2.909, 16.945], [0.85, 3.6, 18.0], [5.663, -0.536, 19.12], [7.398, 3.341, 23.468], [0.571, -0.403, 19.772], [1.839, 5.418, 17.517], [7.487, 1.761, 14.116], [2.496, 7.997, 18.621], [10.898, 3.34, 23.47], [3.24, 6.086, 16.124], [3.896, 3.341, 23.47], [6.741, 9.771, 17.412], [8.589, 0.104, 13.31], [0.79, 8.733, 17.814], [9.575, 6.418, 14.689], [9.463, 9.857, 17.788], [7.722, 7.172, 15.234], [5.546, 2.126, 13.034], [7.787, 7.054, 18.211], [9.562, 3.327, 10.998], [2.739, 2.664, 18.196], [10.288, 1.336, 13.984], [5.991, 7.638, 13.988], [2.234, 8.09, 13.917], [2.532, 8.292, 16.029], [8.964, 4.312, 17.905], [6.579, 0.489, 12.0], [5.19, 9.601, 15.088], [8.074, 9.912, 15.255], [6.513, 0.576, 15.854], [5.703, 3.736, 11.754], [1.358, 0.589, 12.66], [10.815, 2.874, 16.314]]}, "notes_on_the_results": {"known_limit": "Where our DFT code holds a lanthanide's 4f shell in the core, it uses pslibrary's PAW files with an added f projector. That projector was set by agreement with VASP, so a repeat in VASP isn't wholly independent. "}, "run_times": ["melt and quench of 2 cells with the learned potential PET-MAD, 64 runs (166 atoms): 2,627 to 6,850 s each on 4 vCPUs (AMD EPYC, Intel Xeon).", "r²SCAN relaxation in our DFT code, 128 runs (166 atoms): 137 to 1,995 s each on 16 vCPUs (AMD EPYC, Intel Xeon).", "HSE06 single point in our DFT code, 4 runs (166 atoms): 693 to 1,357 s each on 16 vCPUs (AMD EPYC, Intel Xeon)."]}